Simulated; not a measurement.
{"formula": "HgIn2Se4", "space_group": "I-4", "property": "the band gap in LAK, TASK, mTASK or HLE17, semilocal stand-ins for a hybrid", "method": {"name": "a meta-GGA made for gaps, starting from the crystal as relaxed in r²SCAN+rVV10", "program": "VASP 6.6.1", "settings": {"functional": "HLE17"}, "run_in": "HLE17", "in_general": "Each meta-GGA is self-consistent on the ground state's structure and magnetic order, without spin–orbit coupling. In our tests against measured gaps, mean errors for s–p semiconductors and wide-gap insulators were: TASK +0.1 and −0.5 eV, mTASK +0.4 and +0.5, LAK −0.2 and −2.4, HLE17 −0.3 and −1.7, and r²SCAN −0.6 and −2.5. All were low for oxides with empty d shells, and TASK averaged −0.7 in oxides and fluorides. VASP gives the levels, and our own scripts find the band edges. Any check in GPAW calls Libxc through a wrapper of our own for LAK and HLE17, and makes some of its PAW files afresh.", "caveats": ["HLE17's authors scaled its exchange and correlation empirically, partly to match semiconductors' measured band gaps, and this crystal may have been among those used."]}, "values": {"band_gap_in_HLE17_in_eV": 1.22, "excess_of_the_least_direct_gap_over_the_band_gap_in_HLE17_in_eV": 0}, "structure": {"cell": {"a": 5.877, "c": 11.575}, "sites": [["Hg", "2a", 0, 0, 0], ["In", "2b", 0, 0, 0.5], ["In", "2c", 0, 0.5, 0.25], ["Se", "8g", 0.2217, 0.2674, 0.639]], "relaxed_in": "r²SCAN+rVV10", "starting_structure": "a measured one from the Crystallography Open Database"}, "notes_on_the_results": {"notes": ["Band gap in HLE17, by VASP, on the structure that r²SCAN+rVV10 gave: 1.22 eV, direct, at Γ.", "Band gap in r²SCAN+rVV10 itself, by our DFT code in the ground state: 1.00 eV, direct, at Γ."]}, "run_times": {"this_calculation": ["VASP, HLE17 ground state and band-edge search (7 atoms, 5×5×5 k-mesh): 2.8 min on 16 vCPUs (Intel Xeon)."]}}